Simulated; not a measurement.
{"formula": "HgZn3S4", "space_group": "P-43m", "property": "dielectric response", "method": {"name": "r²SCAN perturbation theory, at 0 K", "program": "dft", "known_error": "In our tests against measurements, in r²SCAN, electronic permittivities of main-group and closed-shell compounds were typically 4% too high (65 crystals), and static ones under 20 were 4% off (85, mostly measured at room temperature)."}, "notes": ["The indices and the reflectance, at normal incidence, hold well below the gap and above the vibrations, and the polarisability is by Clausius and Mossotti's relation.", "Tensors have x along a and y in the plane of a and b, and a Born tensor is that of the atom at its site's listed position, with a row for each direction of the field.", "The listed frequencies are harmonic, at Γ and transverse, with each degenerate set given once. Stability away from Γ wasn't calculated.", "The static permittivity is for a cell that keeps its shape, so it leaves out any part from a piezoelectric strain.", "The values leave out spin–orbit coupling.", "The remaining notes are on the crystal's structure and ground state.", "The gap in r²SCAN is typically 20 to 30% too narrow, by our tests."], "caution": "Some of these results are doubtful; see the notes after them.", "values": {"static_permittivity": 10.8, "electronic_permittivity": 6.12, "ionic_permittivity": 4.63, "refractive_index": 2.47, "principal_refractive_indices": [2.474, 2.474, 2.474], "birefringence": 0.0, "reflectance_below_the_gap": 0.18, "electronic_polarisability_Å3_per_formula_unit": 25.3, "static_permittivity_tensor": [[10.8, 0, 0], [0, 10.8, 0], [0, 0, 10.8]], "electronic_permittivity_tensor": [[6.12, 0, 0], [0, 6.12, 0], [0, 0, 6.12]], "born_charges_e": [{"site": "Hg", "mean": 2.45}, {"site": "Zn", "mean": 2.07, "tensor": [[2.08, 0, 0], [0, 2.06, 0], [0, 0, 2.06]]}, {"site": "S", "mean": -2.16, "tensor": [[-2.16, -0.03, -0.03], [-0.03, -2.16, -0.03], [-0.03, -0.03, -2.16]]}], "infrared_active_frequencies_cm-1": [48, 186, 246, 298], "permittivity_that_each_adds": [0.77, 0.1, 3.58, 0.17], "other_optical_frequencies_cm-1": [90, 289, 309, 318], "highest_polar_longitudinal_frequency_cm-1": 322}, "structure": {"cell": {"a": 5.52}, "sites": [["Hg", "1a", 0, 0, 0], ["Zn", "3c", 0, 0.5, 0.5], ["S", "4e", 0.2644, 0.2644, 0.2644]], "relaxed_in": "r²SCAN", "starting_structure": "a calculated one from the Alexandria database"}, "ground_state": {"method": "r²SCAN", "program": "dft", "energy_above_hull_meV_per_atom": 25, "magnetic_order": "none"}, "notes_on_the_results": {"notes": ["The k-mesh may be coarse for the vibrations. It wasn't refined further, since a small error in their forces would change the static permittivity by under 4%.", "Of the 4.63 that the ions add to the mean permittivity, 3.58 comes from the vibration at 246 cm⁻¹ (kinetic energy 70% S and 28% Zn) and 0.77 from that at 48 cm⁻¹ (49% Hg, 36% Zn and 15% S). The polar vibrations' mean frequency, weighted by what each adds and taken over inverse squares, is 108 cm⁻¹.", "The lowest optical vibration's kinetic energy is 49% Hg, 36% Zn and 15% S, and the highest one's 100% S."]}, "run_times": {"this_property": ["r²SCAN DFPT Γ-point phonons, permittivity and Born charges with their ground state (8 atoms, 5×5×5 k-mesh, further k-points of its own for the field's response): 23 s on 16 vCPUs (AMD EPYC)."]}}